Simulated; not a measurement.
{"formula": "Pb2Br3F", "space_group": "C2/m", "property": "band gap", "method": {"name": "HSE06, without phonons or spin–orbit coupling, but for the values that name the coupling", "program": "dft", "known_error": "In our tests on ten halides of Tl or Pb, HSE06 without spin–orbit coupling missed the measured gap by 0.3 eV on average, either way."}, "notes": ["The change that spin–orbit coupling makes to the gap is from HSE06 made self-consistent with it.", "In our tests on five halides of Tl or Pb, HSE06's gap with the coupling was 0.4 to 1.0 eV narrower than the measured one.", "Coordinates of k are in the reciprocal axes of the conventional cell."], "structure": {"cell": {"a": 16.5, "b": 4.315, "c": 11.062, "beta": 115.45}, "sites": [["Pb", "4i", 0.1018, 0, 0.4411], ["Pb", "4i", 0.3653, 0, 0.1846], ["Br", "4i", 0.1522, 0, 1.0073], ["Br", "4i", 0.272, 0, 0.377], ["Br", "4i", 0.4447, 0, 0.7709], ["F", "4i", 0.0641, 0, 0.6439]], "relaxed_in": "r²SCAN+rVV10", "starting_structure": "a calculated one from the Alexandria database"}, "values": {"band_gap_eV": 3.34, "gap_type": "direct", "valence_top_at": "zone-boundary point k = (1, 0, −0.5)", "conduction_bottom_at": "zone-boundary point k = (1, 0, −0.5)", "least_direct_gap_eV": 3.34, "band_gap_with_spin_orbit_eV": 3.0, "least_direct_gap_with_spin_orbit_eV": 3.0}, "ground_state": {"method": "r²SCAN+rVV10", "program": "dft", "energy_above_hull_meV_per_atom": 83, "band_gap_eV": 2.78, "band_gap_with_spin_orbit_eV": 2.46, "magnetic_order": "none"}, "run_times": {"this_property": ["HSE06 single point with band energies, 2 runs (12 atoms): 16 s (16 k-points, bands at 1 k-point) and 27 s (36 k-points, bands at 3 k-points) on 16 vCPUs (Intel Xeon).", "HSE06+SOC single point with band energies (12 atoms, 16 k-points, bands at 1 k-point): 1.7 min on 16 vCPUs (Intel Xeon).", "Together these used 38 vCPU-minutes."]}}